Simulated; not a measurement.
{"formula": "Tl2ZnCoF6", "space_group": "Fm-3m", "property": "Bader charges", "method": {"name": "r²SCAN+U (U = 2.3 eV on Co), with Bader's analysis of the density", "program": "our DFT code", "known_error": "In our tests on over 100 crystals, our DFT code's and VASP's mean charges of an element differed by 0.01 e in the median, and by about 0.3 e at most, in perchlorates, where our DFT code's match a calculation with all the electrons."}, "notes": ["A Bader charge is not an oxidation state: in a salt it's usually smaller, and in an alloy it also counts how the atoms share the space.", "Our own script averages the atoms' charges, and gives any maximum of the density on a bond between two like atoms of a non-metal or metalloid to those atoms.", "The values leave out spin–orbit coupling.", "The remaining notes are on the crystal's structure and ground state.", "In our tests on five chlorides and bromides, the gap in r²SCAN with a U was up to 1.5 eV too narrow. We have tested no fluoride, whose gap may be several eV too narrow.", "r²SCAN+U can choose the wrong magnetic order, or give one to a crystal that really has none.", "With a U, an order of the d orbitals can distort a crystal far more than it really does."], "values": {"mean_charges_e": {"Tl": 0.89, "Zn": 1.52, "Co": 1.55, "F": -0.81}, "mean_basin_volumes_Å3": {"Tl": 24.0, "Zn": 8.5, "Co": 9.1, "F": 12.5}}, "structure": {"cell": {"a": 8.259}, "sites": [["Tl", "8c", 0.25, 0.25, 0.25], ["Zn", "4a", 0, 0, 0], ["Co", "4b", 0.5, 0.5, 0.5], ["F", "24e", 0.2491, 0, 0]], "relaxed_in": "r²SCAN+U (U = 2.3 eV on Co)", "starting_structure": "a calculated one from the Alexandria database"}, "ground_state": {"method": "r²SCAN+U", "program": "our DFT code", "energy_above_hull_meV_per_atom": 2, "magnetic_order": "antiferromagnetic"}, "notes_on_the_results": {"notes": ["The remaining notes are on the crystal's structure and ground state.", "The crystal's relaxation began in space group I4/mmm with 10 atoms in the primitive cell, and ended within 0.03 Å of the higher symmetry of space group Fm-3m."]}, "run_times": {"this_property": ["Our DFT code, r²SCAN+U single point with Bader charges (20 atoms, 216 k-points, spin-polarised): 72 s on 16 vCPUs (Intel Xeon)."]}}